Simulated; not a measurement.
{"formula": "K2TlRh3F12", "space_group": "R-3m", "property": "relaxed structure and formation energy", "method": {"name": "r²SCAN", "program": "dft", "known_error": "On oxides and halides in our tests, it missed measured formation enthalpies by 0.07 eV per atom and volumes by 1% on average. Its competing phases and elements may have used any of our builds. Put on one zero, their energies agreed within 0.13 meV per atom in nine of ten, but about one magnetic run in fifty ended in another state."}, "notes": ["A learned potential took the relaxation's first steps, and DFT finished it. No distortion of lower symmetry was looked for, except any that an order of spins or orbitals brings, so the crystal may be unstable against one.", "The values with spin–orbit coupling rest on a further run, with no atom moved. All the others leave it out.", "The hull is built from a list of measured and predicted phases of these elements, in the same method. Most of those were relaxed by a learned potential and then loosely by DFT, which in a few left the potential's cell as it was.", "In our tests the cohesive energies of 22 transition metals missed by 0.4 eV per atom on average, and a compound carries its elements' errors in proportion.", "Without spin–orbit coupling, which lowers free atoms of Tl, Pb, Bi and Po, the cohesive energy is too high.", "A label such as F1 counts that element's sites, in the structure's order.", "The formation energy is relative to bcc K, hcp Tl, fcc Rh and F₂ molecules.", "Our list of phases has no other structure of this formula, so none was compared.", "In our tests on compounds of Rh, Ir, Pd, Pt or Au with oxygen or a halogen, the gap in r²SCAN was typically 30 to 50% narrower than HSE06's, which may itself be too wide."], "values": {"formation_energy_eV_per_atom": -2.12, "energy_above_hull_meV_per_atom": 30, "cohesive_energy_eV_per_atom": 3.82, "band_gap_eV": 1.37, "gap_is_direct": true, "least_direct_gap_eV": 1.37, "density_g_per_cm3": 4.75, "volume_Å3_per_atom": 15.93, "magnetic_order": "none", "formation_energy_with_spin_orbit_eV_per_atom": -2.112, "band_gap_with_spin_orbit_eV": 1.3, "least_direct_gap_with_spin_orbit_eV": 1.3, "dimensions_of_bonding": 3, "is_polar": false, "nearest_neighbours_Å": {"Rh–F": 1.96, "K–F": 2.58, "Tl–F": 2.75}, "neighbours": {"K": "6 F (3 at 2.58 and 3 at 3.16 Å) [distorted KF₆ trigonal prism; 9 more F at 3.71 Å]", "Tl": "12 F (6 at 2.75 and 6 at 3.19 Å)", "Rh": "6 F (2 at 1.96 and 4 at 1.99 Å) [RhF₆ octahedron, angles 82 to 98°]", "F1": "2 Rh at 1.99 Å (133° apart), 1 K at 3.16 Å and 1 Tl at 3.19 Å", "F2": "1 Rh at 1.96 Å, 1 K at 2.58 Å and 1 Tl at 2.75 Å"}, "shortest_distances_of_other_pairs_Å": {"Rh–Rh": 3.66, "Tl–Rh": 3.74}, "lowest_mixture_of_other_formulas": [{"formula": "K5Rh3F14", "space_group": "P4/mnc", "share_of_atoms": 0.489, "formation_energy_eV_per_atom": -2.445, "structure_is_by_analogy": true}, {"formula": "TlRhF4", "space_group": "C2/c", "share_of_atoms": 0.333, "formation_energy_eV_per_atom": -1.897, "structure_is_from": "OQMD"}, {"formula": "RhF3", "space_group": "R-3c", "share_of_atoms": 0.178, "formation_energy_eV_per_atom": -1.811, "structure_is_from": "the Materials Project"}], "energy_above_that_mixture_meV_per_atom": 30}, "structure": {"cell": {"a": 7.325, "c": 18.51}, "sites": [["K", "6c", 0, 0, 0.3735], ["Tl", "3a", 0, 0, 0], ["Rh", "9d", 0.5, 0, 0.5], ["F", "18h", 0.1367, 0.8633, 0.1449], ["F", "18h", 0.1366, 0.8634, 0.7295]], "relaxed_in": "r²SCAN", "before_relaxation": {"source": "a calculated one from the Alexandria database", "space_group": "R-3m", "cell": {"a": 7.453, "c": 18.968}, "sites": [["K", "6c", 0, 0, 0.37], ["Tl", "3a", 0, 0, 0], ["Rh", "9d", 0.5, 0, 0.5], ["F", "18h", 0.1364, 0.8636, 0.1453], ["F", "18h", 0.1391, 0.8609, 0.7299]]}}, "notes_on_the_results": {"notes": ["Through its 12 F, Tl shares faces with 6 Rh. Through its 6 F, Rh shares faces with 2 Tl, and corners with 4 Rh (Rh–F–Rh 133°). That count leaves out K.", "No moments survive from a start with parallel spins.", "The band gap is direct, at Γ."]}, "run_times": {"relaxation_and_ground_state": ["The learned potential PET-MAD, first guess at the structure, which DFT may not use (18 atoms): 14 s on 4 vCPUs (AMD EPYC).", "r²SCAN single point, 2 runs (18 atoms, 3×3×3 k-mesh): 8 s and 14 s (spin-polarised) on 4 vCPUs (Intel Xeon).", "r²SCAN relaxation (18 atoms, 3×3×3 k-mesh, 6 steps): 16 s on 4 vCPUs (Intel Xeon).", "r²SCAN relaxation (18 atoms, 5×5×5 k-mesh, 2 steps): 5 s on 16 vCPUs (AMD EPYC).", "r²SCAN single point with band energies, 2 runs (18 atoms, 50 k-points): 10 s (bands at 3 k-points) and 16 s (bands at 32 k-points) on 4 vCPUs (Intel Xeon).", "r²SCAN+SOC single point with band energies (18 atoms, 3×3×3 k-mesh, bands at 9 k-points): 11 s on 16 vCPUs (Intel Xeon).", "Together these used 9.5 vCPU-minutes."]}}